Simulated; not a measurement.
{"formula": "SbP5O15", "space_group": "P2_1/m", "property": "orbital make-up of the electronic states", "method": {"name": "r²SCAN+rVV10, with Löwdin's projections of the states", "program": "our DFT code", "known_error": "In our tests on 61 crystals, our DFT code and VASP agreed within 0.05 eV on a centre and 1 point on a share nine times in ten, but another choice of orbitals often changes a share by 10 to 60% of itself, and typically moves a centre by 0.1 eV, or by 0.3 for an early metal's d and 0.7 for a metal's p."}, "notes": ["Our DFT code projects the states on free atoms' orbitals, made orthogonal by Löwdin's method, and our own script averages over energy, so counts and shares are approximate.", "A shell's centre is the mean energy of the middle 80% of its filled states, over all its element's atoms, and its marks are the means around their 10% and 90% points. Its count includes its share of the bonds, so a formally empty shell has one too.", "Energies are from the valence-band top, and states are counted down to −12 eV, or −17 for Sb 5s. A shell may have gaps between its marks, so its centre is a mean and needn't be a level. Weight in a distant band can pull a mark far out, and the centre too.", "The shares of the highest filled and the lowest empty state are means over any states that are degenerate with them. Those within 0.3 eV can differ, since a flatter band nearby can outweigh that state.", "The rest of the states lies in shells that aren't named, such as most elements' outer s, or in no orbital, as between the atoms.", "These states are calculated without spin–orbit coupling, which would split Sb 5p.", "The remaining notes are on the crystal's structure and ground state.", "The gap in r²SCAN+rVV10 is typically 20 to 30% too narrow, by our tests."], "caution": "Some of these results are doubtful; see the notes after them.", "values": {"filled_shells": {"Sb 5s": {"electrons_per_atom": 0.7, "centre_eV": -12.24, "lower_mark_eV": -13.9, "upper_mark_eV": -7.6}, "Sb 5p": {"electrons_per_atom": 1.1, "centre_eV": -8.71, "lower_mark_eV": -10.3, "upper_mark_eV": -5.1}, "P 3p": {"electrons_per_atom": 1.1, "centre_eV": -6.81, "lower_mark_eV": -10.5, "upper_mark_eV": -2.0}, "O 2p": {"electrons_per_atom": 4.8, "centre_eV": -4.36, "lower_mark_eV": -8.7, "upper_mark_eV": -1.1}}, "shares_within_0.3_eV_of_the_valence_band_top_percent": {"O 2p": 96, "P 3p": 1, "the rest": 2}, "shares_within_0.3_eV_of_the_conduction_band_bottom_percent": {"Sb 5s": 41, "O 2p": 24, "P 3p": 7, "the rest": 27}, "shares_of_the_highest_filled_state_percent": {"O 2p": 96, "P 3p": 1, "the rest": 2}, "shares_of_the_lowest_empty_state_percent": {"Sb 5s": 41, "O 2p": 22, "P 3p": 7, "the rest": 30}}, "structure": {"cell": {"a": 5.253, "b": 13.673, "c": 7.707, "beta": 102.22}, "sites": [["Sb", "2a", 0, 0, 0], ["P", "2e", 0.1876, 0.25, 0.4281], ["P", "4f", 0.1755, 0.082, 0.6611], ["P", "4f", 0.4907, 0.1416, 0.0107], ["O", "2e", 0.0494, 0.25, 0.2421], ["O", "2e", 0.4703, 0.25, 0.494], ["O", "2e", 0.5024, 0.25, 0.0783], ["O", "4f", 0.0407, 0.5635, 0.2271], ["O", "4f", 0.0543, 0.1614, 0.5297], ["O", "4f", 0.2368, 0.601, 0.9392], ["O", "4f", 0.2974, 0.5038, 0.6049], ["O", "4f", 0.3038, 0.0848, 0.0991], ["O", "4f", 0.3925, 0.1461, 0.8085]], "relaxed_in": "r²SCAN+rVV10", "starting_structure": "a calculated one from the Alexandria database"}, "ground_state": {"method": "r²SCAN+rVV10", "program": "our DFT code", "energy_above_hull_meV_per_atom": 96, "magnetic_order": "none"}, "notes_on_the_results": {"notes": ["What a shell has below the lowest energy that is counted, as in the 2s bands of N, O and F, is left out, so its count can be short. That limit may run through a band here, so the marks and centres of Sb 5p and P 3p may depend on it.", "The remaining notes are on the crystal's structure and ground state.", "The crystal's relaxation moved far from the starting structure."]}, "run_times": {"this_property": ["Our DFT code, r²SCAN+rVV10 single point with density of states (42 atoms, 60 k-points, 352-point k-mesh for the density of states): 2.7 min on 16 vCPUs (Intel Xeon)."]}}